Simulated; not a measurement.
{"formula": "ZnFeSi2O6", "space_group": "C2/c", "property": "lattice thermal conductivity", "of": {"temperature_K": 300}, "method": {"name": "the phonons' Boltzmann equation with three-phonon, four-phonon and isotope scattering but none by spins, and wave-like tunnelling between branches, on forces from r²SCAN+U", "program": "The DFT code, phono3py 4.13 and FourPhonon 1.3, with our own scripts for the force constants", "known_error": "In our test of r²SCAN near 300 K on 44 crystals that are bonded in three dimensions, it lay typically 13% above single crystals' measured values and 50% above polycrystals', and one in ten was off by a factor of 2. None of those was a metal or a magnet, or held hydrogen."}, "notes": ["The crystal is taken as perfectly ordered, and any mixing of its elements on one kind of site, as in a solid solution, would usually lower the conductivity, and greatly if their masses differ widely.", "The conductivity is a mean over directions, for the perfect lattice as it is at 0 K, whether or not that survives to this temperature.", "The force constants were fitted to the forces in 36 randomly displaced supercells, with Born charges found by perturbation theory with PBEsol+U, on the crystal as relaxed in that, with a U of 3.5 eV on Fe.", "The forces are those of the antiferromagnetic state that was calculated, at 0 K. Heat that the spins carry is left out, and so is their scattering of phonons. That scattering would lower the lattice's part, above all where the spins are disordered. In our test at 300 K, MnF₂, MnO and MnTe, and NiO and Fe₂O₃ with a U, came out at 0.7 to 1.4 times their measured conductivities, but Cr₂O₃ at 3.4 times.", "The strongest bonds set the cubic forces' share, which says little of a loosely held atom.", "The carriers' medians are weighted by the heat that each mode carries, and that of the free path needn't be the product of the other two. These medians follow whichever modes still carry the heat, so more scattering can raise them.", "The carriers' speed along a direction is only its part that way, and the figures that name no direction are of the mean.", "Branches are counted from the lowest at each wavevector.", "The phonons' mesh has 350 wavevectors, and a listed mode's share of the heat is that of all its equivalent wavevectors together. The modes nearest Γ also stand for the longer waves that the mesh misses, so their shares, and those of the lowest frequencies, depend on the mesh.", "Tunnelling between branches is in the conductivity, and is left out of the shares of the heat and of the medians.", "An element's sites are numbered in the order in which the structure lists them.", "The heat capacity and the diffusivity too are the vibrations' alone.", "Wavevectors q are in the reciprocal axes of the conventional cell.", "The remaining notes are on the crystal's structure and ground state.", "In our tests on oxides, the gap in r²SCAN with a U missed measured ones by 0.5 eV on average, and was about as often too wide as too narrow.", "r²SCAN+U can choose the wrong magnetic order, or give one to a crystal that really has none."], "caution": "Some of these results are doubtful; see the notes after them.", "values": {"conductivity_W_per_m_K": 5.3, "conductivity_by_axis_W_per_m_K": {"a": 4.1, "b": 3.9, "c": 7.0}, "principal_conductivities_W_per_m_K": [3.9, 4.0, 8.0], "isotopically_pure_conductivity_W_per_m_K": 5.3, "conductivity_in_100_nm_grains_W_per_m_K": 3.9, "conductivity_by_axis_within_one_100_nm_grain_W_per_m_K": {"a": 3.0, "b": 2.7, "c": 5.6}, "frequency_below_which_heat_is_carried_in_100_nm_grains_cm-1": {"50%": 86, "90%": 333}, "percent_of_heat_by_the_lowest_three_branches_in_100_nm_grains": 57, "lattice_thermal_diffusivity_mm2_per_s": 2.1, "isochoric_heat_capacity_MJ_per_m3_K": 2.47, "heat_carriers": {"median_free_path_nm": 29, "median_speed_km_per_s": 3.2, "median_lifetime_ps": 8.1, "percent_of_heat_capacity_that_carries_half_the_heat": 0.84}, "heat_carriers_along_the_best_direction": {"median_speed_km_per_s": 2.7, "median_lifetime_ps": 7.6, "percent_of_heat_capacity_that_carries_half_the_heat": 0.63}, "heat_carriers_along_the_worst_direction": {"median_speed_km_per_s": 2.5, "median_lifetime_ps": 11, "percent_of_heat_capacity_that_carries_half_the_heat": 0.31}, "frequency_below_which_heat_is_carried_cm-1": {"50%": 71, "90%": 272}, "percent_of_heat_by_frequency_cm-1": {"0 to 50": 30, "50 to 100": 39, "100 to 150": 9, "150 to 200": 8, "200 to 250": 4, "250 to 300": 2, "300 to 350": 2, "350 to 400": 1, "400 to 450": 1, "450 to 500": 1, "over 500": 5}, "percent_of_heat_by_branch": {"1": 25, "2": 23, "3": 20, "4": 2, "5": 1, "6": 2, "7 to 60": 26}, "modes_that_carry_the_most_heat": [{"branch": 3, "at": "q = (1/5, 0, 0)", "equivalent_wavevectors": 2, "frequency_cm-1": 49, "speed_km_per_s": 6.9, "lifetime_ps": 28, "percent_of_heat": 4.8}, {"branch": 1, "at": "q = (1/5, 1/5, 0)", "equivalent_wavevectors": 4, "frequency_cm-1": 30, "speed_km_per_s": 3.0, "lifetime_ps": 53, "percent_of_heat": 2.9}, {"branch": 3, "at": "q = (1/5, 1/5, 0)", "equivalent_wavevectors": 4, "frequency_cm-1": 66, "speed_km_per_s": 6.1, "lifetime_ps": 12, "percent_of_heat": 2.8}, {"branch": 2, "at": "q = (0, 0, 1/7)", "equivalent_wavevectors": 2, "frequency_cm-1": 38, "speed_km_per_s": 3.9, "lifetime_ps": 37, "percent_of_heat": 2.7}, {"branch": 3, "at": "q = (0, 0, 1/7)", "equivalent_wavevectors": 2, "frequency_cm-1": 76, "speed_km_per_s": 6.7, "lifetime_ps": 11, "percent_of_heat": 2.3}, {"branch": 2, "at": "q = (1/5, 0, 0)", "equivalent_wavevectors": 2, "frequency_cm-1": 29, "speed_km_per_s": 3.9, "lifetime_ps": 39, "percent_of_heat": 2.1}, {"branch": 3, "at": "q = (0, 1/5, 0)", "equivalent_wavevectors": 2, "frequency_cm-1": 40, "speed_km_per_s": 5.5, "lifetime_ps": 20, "percent_of_heat": 2.1}, {"branch": 3, "at": "q = (0, 1/5, 1/7)", "equivalent_wavevectors": 4, "frequency_cm-1": 86, "speed_km_per_s": 5.9, "lifetime_ps": 7.6, "percent_of_heat": 1.9}], "heat_capacity_weighted_anharmonic_linewidth_percent_of_frequency": 2.1, "cubic_forces_at_classical_thermal_displacements_percent_of_harmonic": 14, "four_phonon_percent_of_heat_carrying_phonons_scattering": 7, "tunnelling_percent_of_conductivity": 10}, "structure": {"cell": {"a": 9.813, "b": 9.372, "c": 5.294, "beta": 111.43}, "sites": [["Zn", "4e", 0, 0.236, 0.25], ["Fe", "4e", 0, 0.8976, 0.25], ["Si", "8f", 0.196, 0.416, 0.7282], ["O", "8f", 0.1196, 0.2644, 0.6213], ["O", "8f", 0.1249, 0.0876, 0.1497], ["O", "8f", 0.1453, 0.4734, 0.9716]], "relaxed_in": "r²SCAN+U (U = 2.5 eV on Fe)", "starting_structure": "a calculated one from the Materials Project"}, "ground_state": {"method": "r²SCAN+U", "program": "dft", "energy_above_hull_meV_per_atom": 13, "magnetic_order": "antiferromagnetic"}, "notes_on_the_results": {"notes": ["Those differ slightly, which adds to the error of any difference between the runs, and can by itself fail a check.", "The direction of the lowest principal value lies along b.", "The conductivity would be 7% higher without four-phonon scattering, and 1% lower in the relaxation-time approximation.", "Our own correction for the longest sound waves, which phono3py's mesh samples poorly, gives 14% of the conductivity.", "The grains' walls are taken to scatter every phonon. The conductivity in grains includes 0.52 W/(m K) of tunnelling, which was calculated again with the walls' scattering added to the modes' widths. The values by axis within one grain include tunnelling.", "Tunnelling isn't calculated again for the mean values without four-phonon scattering and with one isotope of each element, but is held at 0.51 W/(m K).", "By the fitted force constants, the lowest optical mode at Γ is 108 cm⁻¹, with 65% of its kinetic energy on Zn, 15% on O and 11% on Si; and the lowest mode of the waves that double the cell, at the zone-boundary point q = (1, 0, 0), is 55 cm⁻¹, with 58% of its kinetic energy on O (45% on O3), 18% on Zn and 16% on Si. A mode can be low because its atoms are heavy, so these shares needn't show which atom is held most loosely.", "A separate calculation of its harmonic spectrum, by frozen waves, found no imaginary mode at its own wavevectors."]}, "run_times": {"this_property": ["Drawing of randomly displaced supercells: 4 s on 4 vCPUs (AMD EPYC).", "r²SCAN+U single point, 38 runs (spin-polarised): from 71 s (120 atoms, 3 k-points) to 8.8 min (200 atoms, 4 k-points) on 16 vCPUs (AMD EPYC), summing to 2.3 h.", "r²SCAN+U single point, with its SCF unconverged, 2 runs (4 k-points, spin-polarised): 29 min (160 atoms) and 48 min (200 atoms) on 16 vCPUs (AMD EPYC).", "r²SCAN+U single point, 2 runs (4 k-points, spin-polarised): 69 min (160 atoms) and 1.7 h (200 atoms) on 32 vCPUs (Intel Xeon).", "PBEsol+U single point, 3 runs (40 atoms, spin-polarised): from 12 s (24 k-points) to 26 s (84 k-points) on 16 vCPUs (AMD EPYC), summing to 54 s.", "PBEsol+U search for the lowest filling of the orbitals (40 atoms, 6 k-points, spin-polarised, light settings): 3.1 min on 4 vCPUs (AMD EPYC).", "PBEsol+U relaxation (40 atoms, 24 k-points, spin-polarised, 6 steps): 22 s on 16 vCPUs (AMD EPYC).", "PBEsol+U single point with band energies, 2 runs (40 atoms, 84 k-points, spin-polarised): 32 s (bands at 20 k-points) and 49 s (bands at 67 k-points) on 16 vCPUs (AMD EPYC).", "PBEsol+U DFPT permittivity and Born charges with their ground state (40 atoms, 45 k-points, 96-point k-mesh for the field's response in a reduced basis, spin-polarised): 8.1 min on 16 vCPUs (AMD EPYC).", "phono3py and FourPhonon, phonon Boltzmann transport with three-phonon scattering and randomly sampled four-phonon processes, after a fit of force constants to given forces (20 atoms, 350 three-phonon q-points): 7.3 min on 16 vCPUs (AMD EPYC).", "Together these used 154 vCPU-hours."]}}